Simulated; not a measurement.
{"material": "amorphous SiO₂/largely crystalline HfO₂ with an oxide layer of 75% Nb and 25% Dy", "family": "dipole layers between amorphous silica and largely crystalline hafnia", "design": {"dopant": "Dy", "codopant": "Nb", "share": 75}, "added_cations_1e14_per_cm2": {"Dy": 1.81, "Nb": 5.44}, "method": "Learned potentials made this structure. NEP89 quenched the two films, and PET-MAD relaxed them, and then, with every mass set to 25 u, melted the middle of the stack at 5000 K, held it at 3200 K for 4.5 ps, cooled it to 1400 K in 9 ps and then to 100 K, and relaxed it. r²SCAN in our DFT code at 500 eV (PAW, Γ point, dipole correction) then relaxed it for up to 12 steps, towards 0.12 eV/Å. Atoms tagged 0 stayed where the potentials put them, and those tagged 2 moved as one body. The undoped stacks' and crystalline oxides' values were calculated beforehand in our DFT code, with the same PAW files. A threshold shift is the vacuum step of a blank, which is the same stack with a layer of HfO₂, less this stack's. The learned potential is poor for open 4f shells, so it melted Y in place of Dy, and only the DFT relaxation tells the two apart. There Dy is trivalent, with its 4f electrons held in the core, so their levels are left out of the gap.", "check_against_measurements": "This method missed its check: for six elements, differences between mean shifts were 0.32 V off, where 0.25 was allowed and predicting no change gives 0.44. That supports a large change's direction, and not its size. The other quantities are unchecked. Measured with Dy alone, in other stacks: about −0.25 V from a 1 nm cap, of which an unknown share reached the interface (Van Elshocht et al., Journal of Vacuum Science and Technology B 27, 209, 2009). No measured shift was compared for Nb.", "limits": "There is no silicon channel, gate metal or fixed charge, and the layer was put at the interface by hand. The potentials have no explicit long-range electrostatics. PET-MAD's energies favour large dipoles more than r²SCAN's do, so it probably exaggerates differences between layers. The slab's free faces can set its gap. The melt's height is fixed by an assumed volume for each oxide, which the added thickness mostly repeats.", "note": "This is one small glass. Its step scatters from glass to glass by 0.6 to 1.2 V, depending on the layer, so only the mean of many is a prediction. A state's shares are as our DFT code divides it among the atoms, and another division would give other shares.", "caution": "Some of these results are doubtful; see the notes after them.", "zero_of_the_shifts": "The blank only adds HfO₂ to HfO₂, which should shift nothing, yet its vacuum step lies 0.26 ± 0.05 V from that of the stack with no layer, for an unknown cause. So the zero of these shifts is unsure by about that much, and those from the blank were mostly more negative than the measured ones. This layer's mean shift is negative from the blank and positive from the stack with no layer, so the calculation doesn't show which way it moves a threshold.", "threshold_shift_of_all_cells_V": {"mean": -0.151, "standard_error": 0.07, "cells": 128, "mean_from_the_stack_with_no_layer": 0.113}, "r2SCAN": {"vacuum_step_hafnia_less_silica_eV": -1.081, "slab_gap_eV": 3.241, "highest_filled_state_shares": {"O": 0.95, "Si": 0.0, "Hf": 0.03, "Nb": 0.01, "Dy": 0.0}, "lowest_empty_state_shares": {"O": 0.32, "Si": 0.01, "Hf": 0.01, "Nb": 0.64, "Dy": 0.01}, "threshold_shift_V": -0.559, "largest_force_left_eV_per_angstrom": 0.053, "dopants": {"Dy": {"effective_coordination_number": 5.97, "oxygen_bond_angstrom": 2.321, "share_of_its_oxygens_on_Si": 0.31, "share_of_its_oxygens_on_Hf": 0.46}, "Nb": {"effective_coordination_number": 4.82, "oxygen_bond_angstrom": 1.925, "share_of_its_oxygens_on_Si": 0.28, "share_of_its_oxygens_on_Hf": 0.62}}, "Si_O_Si_bridges": 41, "oxygens_on_one_Si": 14, "O_O_bonds": 0}, "HSE06_on_that_structure": {"vacuum_step_hafnia_less_silica_eV": -1.14, "slab_gap_eV": 4.299}, "structure_from_the_learned_potentials": {"cell_angstrom": [10.5, 10.5, 30.0], "elements": "O O Si O Si O Si O O O O Si O Si O O Si O O O O O O Si O O O O Si O O O Si Si Si O O Si O O Si O Si O O Si Si O O Si O Si Si O Si Si O O O O O O O O O O O Si O O Si Si O O Hf Hf O O O Hf Hf O O O O Hf Hf O Hf O Hf Hf O O O O O O O Hf Hf O O O O O O O O O Hf Hf O O O Hf Hf O O Hf O Hf O O O O Hf O Hf Hf O Hf Hf O O O O O Hf O Hf O O O Nb O Nb O O O Dy O O O Nb O O Nb Nb O O Nb O O O O O O O Dy", "tags": "00001100111011010101000000110000100001011011001110101111010001100100101011122122111212212221211121221111211112211212122221222111222112221212122111111111111111111111111111", "positions_angstrom": [[2.664, 7.051, 7.635], [5.564, 3.476, 8.107], [6.219, 0.589, 7.137], [2.446, 10.055, 9.047], [4.487, 2.816, 11.863], [6.379, 9.959, 10.052], [6.163, 3.412, 6.606], [1.375, 8.033, 5.602], [3.826, 6.969, 17.454], [7.581, 6.613, 10.544], [6.05, 9.401, 15.08], [8.824, 4.387, 7.424], [1.546, 5.41, 12.344], [0.184, 10.394, 15.816], [7.292, 1.156, 8.249], [9.808, 7.233, 9.46], [5.41, 6.345, 6.113], [3.614, 7.434, 9.815], [6.736, 7.254, 5.803], [8.615, 10.242, 13.245], [0.376, 8.959, 7.854], [8.032, 5.595, 8.104], [9.531, 3.603, 8.664], [0.558, 3.048, 8.686], [3.46, 4.846, 8.685], [6.916, 9.828, 6.402], [5.429, 3.394, 13.015], [4.793, 1.368, 11.228], [0.179, 8.973, 6.256], [4.008, 6.889, 5.419], [3.392, 2.081, 8.707], [5.607, 4.732, 5.789], [7.977, 6.379, 12.125], [7.649, 8.38, 6.594], [3.836, 6.4, 8.562], [9.908, 4.815, 6.284], [5.872, 1.86, 6.14], [5.177, 10.402, 16.06], [5.21, 6.528, 7.711], [1.186, 8.642, 10.447], [7.682, 0.863, 12.511], [7.77, 8.082, 8.205], [6.959, 3.746, 13.444], [9.174, 9.876, 9.62], [9.162, 8.438, 5.957], [3.307, 0.58, 8.084], [8.274, 6.841, 9.116], [4.728, 1.354, 15.568], [7.385, 3.593, 20.188], [0.934, 4.253, 6.178], [6.976, 7.488, 12.891], [4.21, 3.451, 8.97], [7.77, 0.27, 9.627], [3.924, 9.468, 11.191], [2.805, 8.848, 10.122], [5.302, 10.34, 11.231], [0.987, 2.714, 5.557], [4.552, 3.719, 10.536], [1.383, 4.032, 7.708], [1.86, 5.415, 5.545], [4.829, 0.07, 7.833], [1.033, 3.132, 10.224], [8.005, 1.225, 10.953], [2.594, 0.757, 6.629], [7.766, 3.491, 6.625], [7.54, 4.826, 12.386], [0.278, 0.039, 5.749], [2.464, 6.873, 6.015], [6.28, 10.418, 12.566], [0.528, 1.597, 7.938], [10.398, 8.747, 9.383], [1.073, 1.298, 6.408], [2.126, 6.834, 20.575], [6.883, 6.117, 17.447], [5.816, 6.971, 18.911], [2.35, 8.643, 24.161], [0.88, 8.646, 22.767], [7.489, 10.248, 20.785], [8.851, 8.654, 22.56], [2.352, 1.642, 24.16], [8.056, 4.798, 16.604], [10.107, 0.137, 20.887], [4.728, 8.803, 19.011], [1.205, 10.395, 24.581], [2.009, 8.666, 18.827], [2.352, 5.14, 24.158], [10.268, 3.393, 23.045], [9.83, 3.322, 20.921], [7.605, 5.145, 24.145], [3.65, 6.892, 24.53], [5.014, 6.894, 23.055], [3.164, 1.764, 20.46], [3.648, 10.393, 24.536], [2.224, 3.458, 20.661], [6.973, 1.466, 19.17], [7.133, 4.374, 14.906], [8.851, 1.644, 22.563], [4.693, 6.995, 20.886], [0.883, 5.142, 22.762], [5.012, 10.394, 23.057], [3.274, 5.117, 20.48], [9.855, 5.049, 15.371], [4.796, 10.453, 20.887], [4.897, 5.131, 19.189], [3.597, 8.648, 22.575], [7.382, 6.661, 20.304], [7.142, 8.702, 18.917], [7.056, 3.232, 17.422], [4.75, 3.228, 20.9], [6.127, 8.645, 22.761], [5.016, 3.393, 23.054], [8.63, 1.7, 20.489], [8.671, 7.879, 15.082], [6.129, 1.642, 22.768], [9.218, 2.834, 16.395], [10.27, 6.894, 23.043], [3.312, 8.54, 20.473], [8.902, 6.897, 24.513], [6.459, 10.392, 24.579], [7.604, 8.645, 24.146], [8.855, 5.146, 22.56], [0.577, 6.799, 19.053], [1.204, 3.394, 24.581], [8.9, 10.397, 24.523], [3.601, 1.641, 22.574], [9.456, 1.099, 18.683], [8.51, 8.415, 20.456], [9.921, 6.814, 20.92], [7.606, 1.643, 24.15], [10.266, 10.397, 23.048], [3.649, 3.389, 24.53], [2.24, 8.39, 16.692], [5.713, 3.292, 19.0], [6.129, 5.145, 22.76], [6.46, 3.397, 24.576], [1.207, 6.891, 24.576], [0.726, 7.095, 17.109], [8.899, 3.395, 24.516], [8.731, 5.044, 20.43], [3.601, 5.14, 22.574], [8.064, 1.35, 17.274], [0.883, 1.645, 22.766], [6.461, 6.896, 24.574], [2.052, 5.238, 18.609], [2.908, 5.421, 16.912], [4.363, 1.752, 18.752], [1.368, 3.716, 12.03], [6.288, 0.119, 17.286], [0.846, 9.087, 15.043], [0.92, 10.065, 17.24], [3.045, 1.948, 16.803], [2.372, 6.558, 15.371], [2.974, 2.837, 12.472], [7.682, 2.255, 13.337], [0.788, 10.36, 19.279], [9.447, 6.697, 12.652], [0.855, 1.35, 15.41], [7.544, 8.827, 14.089], [6.067, 10.23, 19.425], [2.18, 10.336, 20.69], [10.0, 8.668, 19.167], [0.141, 3.272, 15.259], [9.532, 5.416, 18.633], [0.132, 3.154, 13.334], [3.761, 9.729, 16.498], [1.771, 1.418, 18.797], [4.07, 3.968, 16.985], [9.081, 0.097, 16.012], [1.723, 3.759, 16.052], [0.182, 6.936, 14.455]]}, "structure_after_r2SCAN": {"cell_angstrom": [10.5, 10.5, 30.0], "elements": "O O Si O Si O Si O O O O Si O Si O O Si O O O O O O Si O O O O Si O O O Si Si Si O O Si O O Si O Si O O Si Si O O Si O Si Si O Si Si O O O O O O O O O O O Si O O Si Si O O Hf Hf O O O Hf Hf O O O O Hf Hf O Hf O Hf Hf O O O O O O O Hf Hf O O O O O O O O O Hf Hf O O O Hf Hf O O Hf O Hf O O O O Hf O Hf Hf O Hf Hf O O O O O Hf O Hf O O O Nb O Nb O O O Dy O O O Nb O O Nb Nb O O Nb O O O O O O O Dy", "tags": "00001100111011010101000000110000100001011011001110101111010001100100101011122122111212212221211121221111211112211212122221222111222112221212122111111111111111111111111111", "positions_angstrom": [[2.664, 7.051, 7.635], [5.564, 3.476, 8.107], [6.219, 0.589, 7.137], [2.446, 10.055, 9.047], [4.452, 2.602, 11.744], [6.402, 9.829, 10.008], [6.163, 3.412, 6.606], [1.375, 8.033, 5.602], [3.522, 6.181, 17.431], [7.499, 6.44, 10.481], [5.88, 8.845, 14.901], [8.824, 4.387, 7.424], [1.253, 4.905, 12.74], [-0.1, 9.638, 15.678], [7.292, 1.156, 8.249], [9.763, 7.236, 9.494], [5.41, 6.345, 6.113], [3.595, 7.42, 9.812], [6.736, 7.254, 5.803], [8.515, 9.897, 13.142], [0.376, 8.959, 7.854], [8.032, 5.595, 8.104], [9.531, 3.603, 8.664], [0.558, 3.048, 8.686], [3.46, 4.846, 8.685], [6.916, 9.828, 6.402], [5.385, 2.996, 12.968], [4.832, 1.267, 10.931], [0.179, 8.973, 6.256], [4.008, 6.889, 5.419], [3.392, 2.081, 8.707], [5.607, 4.732, 5.789], [7.855, 6.087, 12.046], [7.649, 8.38, 6.594], [3.836, 6.4, 8.562], [9.908, 4.815, 6.284], [5.872, 1.86, 6.14], [4.892, 9.691, 15.903], [5.21, 6.528, 7.711], [1.171, 8.627, 10.427], [7.639, 0.616, 12.511], [7.77, 8.082, 8.205], [6.88, 3.439, 13.402], [9.181, 9.874, 9.591], [9.162, 8.438, 5.957], [3.307, 0.58, 8.084], [8.243, 6.824, 9.12], [4.397, 0.643, 15.466], [6.992, 2.843, 20.019], [0.934, 4.253, 6.178], [6.916, 7.232, 12.806], [4.21, 3.451, 8.97], [7.755, 0.218, 9.613], [3.888, 9.416, 11.189], [2.781, 8.832, 10.11], [5.291, 10.24, 11.153], [0.987, 2.714, 5.557], [4.498, 3.681, 10.554], [1.383, 4.032, 7.708], [1.86, 5.415, 5.545], [4.829, 0.07, 7.833], [1.029, 3.068, 10.218], [7.965, 1.103, 10.98], [2.594, 0.757, 6.629], [7.766, 3.491, 6.625], [7.38, 4.543, 12.322], [0.278, 0.039, 5.749], [2.464, 6.873, 6.015], [6.156, 10.352, 12.535], [0.528, 1.597, 7.938], [10.38, 8.736, 9.376], [1.073, 1.298, 6.408], [1.745, 6.02, 20.418], [6.564, 5.291, 17.464], [5.429, 6.187, 18.833], [1.929, 7.817, 24.018], [0.458, 7.82, 22.625], [7.073, 9.47, 20.658], [8.429, 7.828, 22.418], [1.931, 0.815, 24.018], [7.837, 4.076, 16.637], [9.672, -0.727, 20.735], [4.346, 8.041, 18.889], [0.783, 9.568, 24.439], [1.644, 7.872, 18.698], [1.93, 4.313, 24.016], [9.847, 2.566, 22.902], [9.429, 2.518, 20.78], [7.184, 4.319, 24.002], [3.228, 6.066, 24.388], [4.593, 6.068, 22.912], [2.802, 0.932, 20.313], [3.227, 9.566, 24.393], [1.842, 2.622, 20.499], [6.627, 0.706, 19.032], [6.942, 4.029, 14.876], [8.43, 0.818, 22.42], [4.302, 6.201, 20.756], [0.462, 4.316, 22.619], [4.591, 9.567, 22.915], [2.883, 4.28, 20.34], [9.621, 4.29, 15.252], [4.386, 9.672, 20.746], [4.532, 4.334, 19.111], [3.175, 7.821, 22.432], [7.019, 5.891, 20.212], [6.757, 7.925, 18.793], [6.747, 2.46, 17.262], [4.364, 2.39, 20.736], [5.705, 7.819, 22.619], [4.594, 2.566, 22.912], [8.245, 0.907, 20.353], [8.517, 7.264, 15.004], [5.707, 0.816, 22.626], [8.95, 2.068, 16.296], [9.848, 6.068, 22.901], [2.93, 7.739, 20.34], [8.48, 6.071, 24.37], [6.037, 9.565, 24.437], [7.182, 7.819, 24.004], [8.433, 4.32, 22.417], [0.227, 6.011, 18.896], [0.783, 2.568, 24.439], [8.478, 9.57, 24.381], [3.179, 0.814, 22.432], [9.109, 0.308, 18.548], [8.146, 7.647, 20.306], [9.552, 6.006, 20.756], [7.185, 0.816, 24.008], [9.845, 9.57, 22.905], [3.227, 2.563, 24.388], [1.979, 7.64, 16.581], [5.334, 2.512, 18.81], [5.707, 4.319, 22.618], [6.038, 2.571, 24.433], [0.786, 6.065, 24.434], [0.459, 6.285, 16.946], [8.478, 2.569, 24.373], [8.34, 4.259, 20.296], [3.179, 4.314, 22.432], [7.743, 0.604, 17.142], [0.461, 0.819, 22.623], [6.039, 6.069, 24.432], [1.7, 4.43, 18.464], [2.611, 4.656, 16.806], [4.022, 0.915, 18.595], [1.263, 3.28, 12.098], [5.962, -0.636, 17.17], [0.624, 8.368, 14.904], [0.551, 9.247, 17.121], [2.704, 1.186, 16.677], [2.196, 5.861, 15.297], [2.946, 2.5, 12.364], [7.713, 1.992, 13.385], [0.406, 9.549, 19.144], [9.35, 6.297, 12.527], [0.579, 0.596, 15.34], [7.541, 8.435, 14.102], [5.685, 9.464, 19.288], [1.761, 9.513, 20.579], [9.628, 7.849, 18.988], [-0.15, 2.535, 15.128], [9.163, 4.609, 18.453], [0.062, 2.366, 13.195], [3.507, 8.936, 16.304], [1.417, 0.585, 18.657], [3.768, 3.18, 16.92], [8.761, -0.671, 15.808], [1.449, 3.016, 15.897], [0.007, 6.208, 14.374]]}, "notes_on_the_results": {"known_limit": "Where our DFT code holds a lanthanide's 4f shell in the core, it uses pslibrary's PAW files with an added f projector. That projector was set by agreement with VASP, so a repeat in VASP isn't wholly independent. "}, "run_times": ["melt and quench of 2 cells with the learned potential PET-MAD, 64 runs (170 atoms): 2,602 to 6,623 s each on 4 vCPUs (AMD EPYC, Intel Xeon).", "r²SCAN relaxation in our DFT code, 128 runs (170 atoms): 112 to 731 s each on 16 vCPUs (AMD EPYC, Intel Xeon).", "HSE06 single point in our DFT code, 4 runs (170 atoms): 587 to 910 s each on 16 vCPUs (AMD EPYC, Intel Xeon)."]}